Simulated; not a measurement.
{"material": "amorphous SiO₂/largely crystalline HfO₂ with an oxide layer of 75% Nb and 25% Al", "family": "dipole layers between amorphous silica and largely crystalline hafnia", "design": {"dopant": "Nb", "codopant": "Al", "share": 25}, "added_cations_1e14_per_cm2": {"Al": 1.81, "Nb": 5.44}, "method": "Learned potentials made this structure. NEP89 quenched the two films, and PET-MAD relaxed them, and then, with every mass set to 25 u, melted the middle of the stack at 5000 K, held it at 3200 K for 4.5 ps, cooled it to 1400 K in 9 ps and then to 100 K, and relaxed it. r²SCAN at 500 eV (PAW, Γ point, dipole correction) then relaxed it for up to 12 steps, towards 0.12 eV/Å. Atoms tagged 0 stayed where the potentials put them, and those tagged 2 moved as one body. The undoped stacks' and crystalline oxides' values were calculated beforehand in the DFT code, with the same PAW files. A threshold shift is the vacuum step of a blank, which is the same stack with a layer of HfO₂, less this stack's.", "check_against_measurements": "This method missed its check: for six elements, differences between mean shifts were 0.32 V off, where 0.25 was allowed and predicting no change gives 0.44. That supports a large change's direction, and not its size. The other quantities are unchecked. Measured with Al alone, in other stacks: +40 mV for each 10¹⁴/cm² (Suarez-Segovia et al., IEEE Electron Device Letters), and +0.12 V for 0.56 nm of its oxide (Zheng et al., IEEE Transactions on Electron Devices, 2022). No measured shift was compared for Nb.", "limits": "There is no silicon channel, gate metal or fixed charge, and the layer was put at the interface by hand. The potentials have no explicit long-range electrostatics. PET-MAD's energies favour large dipoles more than r²SCAN's do, so it probably exaggerates differences between layers. The slab's free faces can set its gap. The melt's height is fixed by an assumed volume for each oxide, which the added thickness mostly repeats.", "note": "This is one small glass. Its step scatters from glass to glass by 0.6 to 1.2 V, depending on the layer, so only the mean of many is a prediction. A state's shares are as the DFT code divides it among the atoms, and another division would give other shares.", "zero_of_the_shifts": "The blank only adds HfO₂ to HfO₂, which should shift nothing, yet its vacuum step lies 0.26 ± 0.05 V from that of the stack with no layer, for an unknown cause. So the zero of these shifts is unsure by about that much, and those from the blank were mostly more negative than the measured ones. This layer's mean shift is negative from the blank and positive from the stack with no layer, so the calculation doesn't show which way it moves a threshold.", "threshold_shift_of_all_cells_V": {"mean": -0.023, "standard_error": 0.067, "cells": 127, "mean_from_the_stack_with_no_layer": 0.238}, "r2SCAN": {"vacuum_step_hafnia_less_silica_eV": -0.918, "slab_gap_eV": 3.07, "highest_filled_state_shares": {"O": 0.95, "Si": 0.0, "Hf": 0.05, "Nb": 0.0, "Al": 0.0}, "lowest_empty_state_shares": {"O": 0.31, "Si": 0.02, "Hf": 0.01, "Nb": 0.66, "Al": 0.0}, "threshold_shift_V": -0.987, "largest_force_left_eV_per_angstrom": 0.128, "dopants": {"Al": {"effective_coordination_number": 3.93, "oxygen_bond_angstrom": 1.774, "share_of_its_oxygens_on_Si": 0.22, "share_of_its_oxygens_on_Hf": 0.44}, "Nb": {"effective_coordination_number": 4.5, "oxygen_bond_angstrom": 1.908, "share_of_its_oxygens_on_Si": 0.46, "share_of_its_oxygens_on_Hf": 0.35}}, "Si_O_Si_bridges": 41, "oxygens_on_one_Si": 14, "O_O_bonds": 0}, "structure_from_the_learned_potentials": {"cell_angstrom": [10.5, 10.5, 30.0], "elements": "O O O O O Si O Si O O O O Si O Si O Si O Si O O O O Si O Si Si Si O Si O O O Si O Si Si O Si Si O O Si O O Si O Si O O O O O O O Si Si O O O O Si O O O O O O Si O O Si O Hf O O O O Hf Hf O O Hf O O Hf O O Hf O Hf O O O O O Hf O Hf O O O O O O O Hf O O O Hf Hf Hf O O Hf O Hf Hf O O O Hf Hf Hf O O O O O O Hf Hf Hf O O Hf O O O O O O Hf O Nb Al O O Nb O Al O O O O O Nb O O O Nb Nb Nb O O O O O O", "tags": "00010111010101100110000000010110111000000010110111001100010111111011110112222121121122112121222212112222122121122112121222111122211211121111121211111111111111111111111111", "positions_angstrom": [[1.98, 3.914, 8.244], [7.871, 2.614, 8.361], [5.545, 5.747, 6.866], [1.669, 6.341, 12.397], [4.013, 0.08, 6.285], [1.602, 0.374, 12.103], [3.34, 4.997, 10.663], [0.327, 6.176, 13.305], [9.98, 6.447, 5.484], [9.087, 2.582, 12.845], [4.756, 4.007, 8.633], [4.346, 2.555, 13.421], [0.583, 4.335, 8.973], [6.679, 9.277, 10.676], [4.53, 9.745, 15.517], [0.914, 9.46, 9.223], [7.845, 2.907, 6.746], [2.152, 1.263, 13.303], [1.952, 0.074, 9.797], [8.814, 4.104, 6.225], [8.344, 1.584, 5.911], [6.611, 7.559, 8.543], [1.002, 4.284, 5.83], [5.262, 9.753, 6.901], [1.362, 9.98, 6.709], [8.335, 0.04, 6.433], [10.143, 5.045, 6.324], [8.197, 1.381, 12.184], [5.351, 8.254, 6.278], [6.17, 5.701, 12.536], [1.158, 1.193, 10.734], [2.798, 0.661, 8.537], [10.061, 4.909, 12.716], [5.152, 1.89, 12.171], [0.476, 9.962, 12.77], [9.176, 7.733, 6.122], [5.084, 4.227, 7.064], [10.095, 8.07, 7.419], [2.203, 3.553, 6.655], [0.196, 9.522, 7.774], [6.27, 3.27, 6.496], [4.989, 9.603, 8.488], [2.741, 2.719, 13.712], [9.394, 0.018, 7.688], [8.531, 1.349, 10.585], [4.685, 4.214, 10.249], [2.123, 1.965, 6.35], [2.013, 4.984, 11.551], [8.406, 10.436, 12.86], [5.784, 5.126, 11.053], [6.756, 10.362, 6.773], [8.835, 9.25, 5.504], [2.124, 3.803, 12.674], [6.723, 2.004, 12.461], [10.26, 2.956, 9.146], [2.582, 0.539, 6.938], [6.294, 7.138, 6.995], [2.618, 9.925, 11.176], [7.734, 7.048, 6.314], [4.577, 8.068, 10.562], [8.464, 3.948, 10.697], [8.758, 4.092, 12.302], [7.546, 4.947, 12.93], [9.842, 3.559, 16.076], [9.801, 7.448, 13.163], [10.331, 5.324, 7.926], [4.726, 2.702, 10.836], [0.842, 4.925, 10.43], [8.775, 2.686, 9.696], [5.174, 5.372, 13.802], [3.7, 4.014, 6.247], [5.769, 8.596, 9.502], [6.789, 2.286, 18.991], [1.828, 7.29, 22.989], [5.325, 0.607, 24.516], [0.077, 0.921, 22.69], [5.324, 3.414, 24.454], [3.63, 4.985, 18.843], [8.828, 2.04, 22.984], [5.257, 0.936, 19.27], [8.83, 2.343, 20.852], [1.825, 0.608, 24.511], [3.581, 3.676, 20.379], [5.313, 6.285, 16.905], [5.329, 8.667, 24.462], [5.329, 7.291, 22.993], [6.29, 7.326, 12.563], [9.099, 5.005, 20.359], [3.578, 9.956, 24.088], [1.944, 7.522, 20.88], [0.079, 9.958, 24.086], [8.159, 9.021, 15.04], [3.577, 0.922, 22.696], [8.828, 5.855, 24.514], [5.323, 5.854, 24.516], [7.082, 8.699, 22.511], [1.964, 0.859, 19.186], [0.077, 6.174, 22.694], [8.627, 1.24, 18.92], [5.282, 7.5, 20.863], [1.826, 5.854, 24.509], [3.577, 6.174, 22.694], [1.824, 3.414, 24.449], [7.077, 6.175, 22.701], [1.58, 6.77, 17.128], [3.571, 3.444, 22.499], [0.075, 4.703, 24.078], [5.389, 10.061, 20.753], [0.077, 8.694, 22.508], [3.68, 10.202, 18.89], [0.083, 3.515, 20.133], [3.573, 4.704, 24.08], [5.326, 2.04, 22.987], [8.753, 7.66, 20.859], [5.506, 4.72, 20.469], [7.079, 9.957, 24.092], [4.937, 2.156, 20.806], [1.826, 2.039, 22.98], [7.11, 8.988, 20.426], [1.831, 8.665, 24.458], [8.826, 3.416, 24.453], [0.072, 3.445, 22.496], [1.982, 6.203, 19.203], [5.298, 6.232, 19.048], [0.12, 8.811, 20.436], [1.004, 4.436, 18.254], [7.075, 3.448, 22.501], [7.078, 0.925, 22.702], [8.829, 8.666, 24.466], [7.201, 5.12, 18.53], [4.81, 3.552, 16.411], [7.076, 4.705, 24.085], [7.368, 3.822, 20.236], [3.64, 8.832, 20.43], [0.168, 1.658, 18.992], [8.832, 0.608, 24.513], [8.694, 6.615, 18.991], [1.964, 2.268, 20.715], [1.752, 4.76, 20.634], [0.32, 9.068, 15.3], [1.777, 10.024, 20.658], [3.586, 8.698, 22.506], [6.935, 10.287, 18.74], [8.829, 7.294, 22.994], [4.179, 0.784, 15.863], [5.602, 4.992, 15.663], [8.358, 4.228, 17.202], [3.454, 2.154, 18.333], [3.171, 8.916, 16.001], [1.488, 8.571, 16.672], [0.141, 7.208, 19.215], [3.622, 2.303, 16.496], [7.326, 4.429, 15.821], [8.596, 0.603, 16.97], [8.943, 3.288, 18.558], [5.807, 9.324, 16.429], [0.741, 5.906, 14.834], [7.702, 9.482, 16.838], [9.384, 5.743, 17.199], [4.785, 9.244, 13.976], [4.929, 0.316, 11.932], [0.443, 4.891, 16.473], [9.575, 9.178, 13.793], [5.325, 8.946, 12.083], [1.092, 9.67, 18.107], [6.889, 7.604, 18.998], [8.836, 8.326, 17.654], [2.445, 2.996, 15.301], [3.6, 7.49, 18.916], [9.024, 10.085, 20.17]]}, "structure_after_r2SCAN": {"cell_angstrom": [10.5, 10.5, 30.0], "elements": "O O O O O Si O Si O O O O Si O Si O Si O Si O O O O Si O Si Si Si O Si O O O Si O Si Si O Si Si O O Si O O Si O Si O O O O O O O Si Si O O O O Si O O O O O O Si O O Si O Hf O O O O Hf Hf O O Hf O O Hf O O Hf O Hf O O O O O Hf O Hf O O O O O O O Hf O O O Hf Hf Hf O O Hf O Hf Hf O O O Hf Hf Hf O O O O O O Hf Hf Hf O O Hf O O O O O O Hf O Nb Al O O Nb O Al O O O O O Nb O O O Nb Nb Nb O O O O O O", "tags": "00010111010101100110000000010110111000000010110111001100010111111011110112222121121122112121222212112222122121122112121222111122211211121111121211111111111111111111111111", "positions_angstrom": [[1.98, 3.914, 8.244], [7.871, 2.614, 8.361], [5.545, 5.747, 6.866], [1.71, 6.438, 12.277], [4.013, 0.08, 6.285], [1.457, 0.495, 12.041], [3.436, 5.127, 10.629], [0.344, 6.281, 13.147], [9.98, 6.447, 5.484], [9.109, 2.557, 12.841], [4.756, 4.007, 8.633], [4.324, 2.462, 13.386], [0.583, 4.335, 8.973], [6.817, 9.322, 10.57], [4.527, 9.577, 15.422], [0.914, 9.46, 9.223], [7.845, 2.907, 6.746], [1.987, 1.381, 13.261], [1.927, 0.107, 9.793], [8.814, 4.104, 6.225], [8.344, 1.584, 5.911], [6.611, 7.559, 8.543], [1.002, 4.284, 5.83], [5.262, 9.753, 6.901], [1.362, 9.98, 6.709], [8.335, 0.04, 6.433], [10.143, 5.045, 6.324], [8.146, 1.398, 12.195], [5.351, 8.254, 6.278], [6.286, 5.7, 12.368], [1.142, 1.302, 10.637], [2.798, 0.661, 8.537], [10.154, 4.896, 12.716], [5.163, 1.897, 12.111], [0.195, 10.194, 12.592], [9.176, 7.733, 6.122], [5.084, 4.227, 7.064], [10.095, 8.07, 7.419], [2.203, 3.553, 6.655], [0.196, 9.522, 7.774], [6.27, 3.27, 6.496], [4.989, 9.603, 8.488], [2.749, 2.755, 13.603], [9.394, 0.018, 7.688], [8.512, 1.35, 10.598], [4.729, 4.26, 10.22], [2.123, 1.965, 6.35], [2.095, 5.077, 11.482], [8.122, 10.44, 12.902], [5.927, 5.144, 10.881], [6.756, 10.362, 6.773], [8.835, 9.25, 5.504], [2.223, 3.916, 12.625], [6.715, 2.143, 12.42], [10.26, 2.956, 9.146], [2.582, 0.539, 6.938], [6.294, 7.138, 6.995], [2.52, 10.006, 11.219], [7.734, 7.048, 6.314], [4.683, 8.153, 10.622], [8.531, 3.948, 10.696], [8.848, 4.075, 12.292], [7.641, 4.975, 12.877], [10.255, 3.316, 15.555], [9.811, 7.503, 12.814], [10.331, 5.324, 7.926], [4.682, 2.767, 10.84], [0.897, 4.936, 10.407], [8.781, 2.675, 9.695], [5.23, 5.244, 13.534], [3.7, 4.014, 6.247], [5.824, 8.635, 9.488], [7.13, 1.942, 18.508], [2.202, 6.916, 22.513], [5.7, 0.233, 24.041], [0.452, 0.546, 22.214], [5.699, 3.04, 23.979], [4.028, 4.661, 18.37], [9.203, 1.666, 22.508], [5.613, 0.586, 18.831], [9.196, 1.968, 20.359], [2.2, 0.233, 24.036], [3.955, 3.308, 19.896], [5.753, 5.989, 16.452], [5.703, 8.293, 23.987], [5.703, 6.917, 22.518], [6.462, 7.301, 12.463], [9.478, 4.617, 19.881], [3.953, 9.581, 23.612], [2.331, 7.169, 20.416], [0.454, 9.583, 23.61], [8.07, 8.557, 14.786], [3.951, 0.547, 22.221], [9.202, 5.48, 24.038], [5.697, 5.479, 24.041], [7.456, 8.325, 22.036], [2.279, 0.499, 18.817], [0.452, 5.799, 22.219], [8.992, 0.875, 18.441], [5.776, 7.146, 20.35], [2.2, 5.479, 24.034], [3.951, 5.8, 22.218], [2.198, 3.04, 23.974], [7.451, 5.801, 22.226], [1.97, 6.396, 16.765], [3.945, 3.069, 22.024], [0.449, 4.329, 23.603], [5.713, 9.697, 20.303], [0.451, 8.32, 22.033], [3.984, 9.906, 18.458], [0.427, 3.169, 19.67], [3.948, 4.33, 23.605], [5.7, 1.665, 22.512], [9.064, 7.284, 20.354], [5.854, 4.357, 20.01], [7.453, 9.583, 23.617], [5.335, 1.794, 20.362], [2.2, 1.665, 22.505], [7.454, 8.621, 19.988], [2.205, 8.291, 23.982], [9.2, 3.041, 23.977], [0.447, 3.071, 22.02], [2.377, 5.86, 18.774], [5.684, 5.884, 18.592], [0.484, 8.442, 19.95], [1.346, 4.087, 17.795], [7.45, 3.074, 22.026], [7.452, 0.55, 22.227], [9.203, 8.292, 23.99], [7.557, 4.829, 18.137], [5.088, 3.288, 16.04], [7.45, 4.33, 23.61], [7.722, 3.457, 19.761], [3.994, 8.5, 19.963], [0.532, 1.315, 18.442], [9.206, 0.234, 24.038], [9.067, 6.277, 18.474], [2.283, 1.884, 20.304], [2.141, 4.374, 20.154], [0.317, 8.989, 14.976], [2.138, 9.662, 20.265], [3.96, 8.323, 22.031], [7.312, 9.979, 18.427], [9.203, 6.919, 22.518], [4.058, 0.608, 15.665], [5.959, 4.662, 15.25], [8.802, 3.868, 16.694], [3.76, 1.944, 18.082], [3.116, 8.714, 15.75], [1.439, 8.157, 16.308], [0.509, 6.774, 18.822], [3.797, 2.198, 16.286], [7.648, 3.985, 15.422], [8.787, 0.048, 16.545], [9.28, 2.909, 18.062], [5.853, 9.267, 16.309], [0.774, 6.155, 14.693], [7.851, 8.943, 16.644], [9.779, 5.35, 16.81], [4.84, 9.14, 13.871], [5.012, 0.328, 11.859], [0.928, 4.573, 16.011], [9.484, 9.139, 13.64], [5.57, 8.986, 12.078], [1.31, 9.192, 17.841], [7.26, 7.447, 18.29], [9.38, 7.933, 17.13], [2.549, 3.116, 15.215], [4.007, 7.152, 18.488], [9.421, 9.725, 19.714]]}, "run_times": ["melt and quench of 2 cells with the learned potential PET-MAD, 64 runs (170 atoms): 2,141 to 6,332 s each on 4 vCPUs (AMD EPYC, Intel Xeon).", "r²SCAN relaxation, 128 runs (170 atoms): 119 to 1,205 s each on 16 vCPUs (AMD EPYC, Intel Xeon).", "HSE06 single point, 4 runs (170 atoms): 407 to 812 s each on 16 vCPUs (AMD EPYC)."]}